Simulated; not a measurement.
{"series": "CoH(PF3)4* + H* → Co(PF3)4* + H2* on CoSi(100)", "what_changes": "the layer that covers the face", "about": "These values are gathered from the members' own records, and the series may have further members that aren't given here. A pair of members is compared in the methods that have both. The methods disagree on it if two put it in opposite orders, each by more than any stated margin, and it's otherwise too close to tell if one is within that margin. Signs are counted likewise. A percentage is null where the mean size is within the margin. Agreement between methods doesn't show that they're right.", "quantities": [{"quantity": "the top above the reactants, in eV", "methods_and_checks": ["Plane-wave PAW DFT. rev-vdW-DF2 made the structures and vibrations, from starts that learned potentials proposed, and r²SCAN+rVV10, optB88-vdW and RPBE are single points on those structures. optB88-vdW is close kin to rev-vdW-DF2, so their agreement shows little. RPBE has no dispersion, so it binds large fragments too weakly, to the slab and to each other. A star marks what is adsorbed. Energies are electronic, with no zero-point energy unless they say so. PET-MAD ran with D3 dispersion. A covered cell keeps its whole layer, and no barrier to getting through that is counted. Against 15 barriers of small molecules on Ru, Rh, Ir and NiAl, derived from measurements (three are those of functionals that match molecular beams, one of them RPBE), the mean absolute error was 0.41 eV (46% of the mean size) in rev-vdW-DF2, 0.50 (55%) in r²SCAN+rVV10, 0.35 (39%) in optB88-vdW and 0.16 (18%) in RPBE. On average rev-vdW-DF2 put the 7 from the gas 0.56 eV (77%) too low, the 5 splittings on the surface 0.29 eV (31%) too low and the 3 recombinations 0.28 eV (22%) too high. In rev-vdW-DF2, 29 differences between them of over 0.2 eV (0.87 on average) were 58% off, and 86% had the right sign. So rev-vdW-DF2 missed our pass mark (0.2 eV and 25%, with differences under 50% off and 85% right in sign). RPBE met it. Trends between faces are barely tested. No measured case had a halogen, a precursor or a large ligand, or was on Mo or a silicide. That check is of clean faces. Among spectators only two values were checked, water's binding among O on Ru and CO's barrier to burning among O on Rh (with 0.44 of a layer, against the measured 0.5), and the mean absolute error was 0.18 eV (20% of the mean size) in rev-vdW-DF2, 0.33 (37%) in r²SCAN+rVV10, 0.18 (21%) in optB88-vdW and 0.27 (30%) in RPBE. These are too few for a pass."], "members": [{"member": "none", "rev-vdW-DF2": 0.33, "r²SCAN+rVV10": 0.44, "optB88-vdW": 0.33, "RPBE": 0.11}, {"member": "H*, 16 in the cell, or 10.2 a nm²", "rev-vdW-DF2": 0.53, "r²SCAN+rVV10": 0.67, "optB88-vdW": 0.53, "RPBE": 0.79}], "agreement": {"margin": 0.05, "all methods but RPBE": {"on_each_member's_sign": {"agree": 2, "disagree": 0}, "on_each_pair's_order": {"agree": 1, "disagree": 0}}, "all methods": {"on_each_member's_sign": {"agree": 2, "disagree": 0}, "on_each_pair's_order": {"agree": 1, "disagree": 0}}, "r²SCAN+rVV10 against rev-vdW-DF2": {"on_each_member's_sign": {"agree": 2, "disagree": 0}, "on_each_pair's_order": {"agree": 1, "disagree": 0}, "mean_difference": 0.125, "mean_absolute_difference_as_percent_of_the_mean_size": 29.1, "mean_absolute_difference_in_changes_between_members_as_percent_of_their_mean_size": 15.0}, "optB88-vdW against rev-vdW-DF2": {"on_each_member's_sign": {"agree": 2, "disagree": 0}, "on_each_pair's_order": {"agree": 1, "disagree": 0}, "mean_difference": 0.0, "mean_absolute_difference_as_percent_of_the_mean_size": 0.0, "mean_absolute_difference_in_changes_between_members_as_percent_of_their_mean_size": 0.0}, "RPBE against rev-vdW-DF2": {"on_each_member's_sign": {"agree": 2, "disagree": 0}, "on_each_pair's_order": {"agree": 1, "disagree": 0}, "mean_difference": 0.02, "mean_absolute_difference_as_percent_of_the_mean_size": 55.8, "mean_absolute_difference_in_changes_between_members_as_percent_of_their_mean_size": 240.0}}}]}